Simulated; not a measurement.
{"formula": "Hf2CuBi", "space_group": "P2_1/m", "property": "relaxed structure and formation energy", "method": {"name": "r²SCAN", "program": "dft", "known_error": "On compounds other than oxides and halides in our tests, it missed measured formation enthalpies by 0.06 eV per atom and volumes by 1.6% on average. Its competing phases and elements may have used any of our builds. Put on one zero, their energies agreed within 0.13 meV per atom in nine of ten, but about one magnetic run in fifty ended in another state."}, "notes": ["A learned potential took the relaxation's first steps, and DFT finished it. No distortion of lower symmetry was looked for, except any that an order of spins or orbitals brings, so the crystal may be unstable against one.", "The values with spin–orbit coupling rest on a further run, with no atom moved. All the others leave it out. In our tests on four compounds of Pb, formation energies lay 0.12 eV per atom below measured enthalpies on average without the coupling, and 0.03 below with it.", "The hull is built from a list of measured and predicted phases of these elements, in the same method. Most of those were relaxed by a learned potential and then loosely by DFT, which in a few left the potential's cell as it was.", "In our tests the cohesive energies of 22 transition metals missed by 0.4 eV per atom on average, and a compound carries its elements' errors in proportion.", "Without spin–orbit coupling, which lowers free atoms of Tl, Pb, Bi and Po, the cohesive energy is too high.", "The states at the Fermi level are averaged over about 0.1 eV.", "A label such as Hf1 counts that element's sites, in the structure's order.", "The formation energy is relative to hcp Hf, fcc Cu and rhombohedral Bi.", "Our list of phases has no other structure of this formula, so none was compared."], "structure": {"cell": {"a": 5.821, "b": 3.868, "c": 7.742, "beta": 108.39}, "sites": [["Hf", "2e", 0.166, 0.25, 0.4097], ["Hf", "2e", 0.777, 0.25, 0.9444], ["Cu", "2e", 0.1156, 0.25, 0.7808], ["Bi", "2e", 0.5972, 0.25, 0.282]], "relaxed_in": "r²SCAN", "before_relaxation": {"source": "a calculated one from the Alexandria database", "space_group": "P2_1/m", "cell": {"a": 5.895, "b": 3.899, "c": 7.751, "beta": 108.55}, "sites": [["Hf", "2e", 0.1629, 0.25, 0.4086], ["Hf", "2e", 0.7799, 0.25, 0.944], ["Cu", "2e", 0.1169, 0.25, 0.7812], ["Bi", "2e", 0.5944, 0.25, 0.2823]]}}, "values": {"formation_energy_eV_per_atom": -0.148, "energy_above_hull_meV_per_atom": 74, "cohesive_energy_eV_per_atom": 4.87, "band_gap_eV": 0.0, "states_at_fermi_level_per_eV_per_atom": 0.6, "unenhanced_sommerfeld_coefficient_mJ_per_K2_per_mol_of_atoms": 1.41, "density_g_per_cm3": 12.64, "volume_Å3_per_atom": 20.68, "magnetic_order": "none", "formation_energy_with_spin_orbit_eV_per_atom": -0.126, "band_gap_with_spin_orbit_eV": 0.0, "states_at_fermi_level_with_spin_orbit_per_eV_per_atom": 0.61, "dimensions_of_bonding": 3, "is_polar": false, "nearest_neighbours_Å": {"Hf–Cu": 2.66, "Cu–Bi": 2.7}, "neighbours": {"Hf1": "3 Cu (2 at 2.66 and 1 at 2.98 Å), 4 Bi (1 at 2.97, 2 at 3.04 and 1 at 3.14 Å) and 5 Hf (2 at 3.34, 2 at 3.46 and 1 at 3.60 Å)", "Hf2": "3 Cu (1 at 2.66 and 2 at 2.80 Å), 3 Bi (2 at 3.02 and 1 at 3.11 Å) and 5 Hf (2 at 3.13, 2 at 3.46 and 1 at 3.60 Å)", "Cu": "6 Hf (3 at 2.66, 2 at 2.80 and 1 at 2.98 Å) and 2 Bi at 2.70 Å", "Bi": "2 Cu at 2.70 Å (92° apart) and 7 Hf at 2.97 to 3.14 Å"}, "shortest_distances_of_other_pairs_Å": {"Cu–Cu": 3.87, "Bi–Bi": 3.87}, "lowest_mixture_of_other_formulas": [{"formula": "HfBi", "space_group": "Cmcm", "share_of_atoms": 0.409, "formation_energy_eV_per_atom": -0.25, "structure_is_from": "the Materials Project"}, {"formula": "Hf7Cu10", "space_group": "Cmce", "share_of_atoms": 0.386, "formation_energy_eV_per_atom": -0.19, "structure_is_from": "the Materials Project"}, {"formula": "Hf6CuBi2", "space_group": "P-62m", "share_of_atoms": 0.204, "formation_energy_eV_per_atom": -0.223, "structure_is_by_analogy": true}], "energy_above_that_mixture_meV_per_atom": 74}, "notes_on_the_results": {"notes": ["No lower state came from starting with parallel or opposed spins."]}, "run_times": {"relaxation_and_ground_state": ["The learned potential PET-MAD, first guess at the structure, which DFT may not use (8 atoms): 9 s on 4 vCPUs (AMD EPYC).", "r²SCAN single point, 9 runs (8 atoms): from 22 s (200 k-points, light settings) to 66 s (200 k-points, spin-polarised, light settings) on 4 vCPUs (Intel Xeon), summing to 6.1 min.", "r²SCAN single point, 3 runs: from 21 s (8 atoms, 540 k-points) to 28 s (16 atoms, 120 k-points, spin-polarised, light settings) on 16 vCPUs (Intel Xeon), summing to 74 s.", "r²SCAN relaxation (8 atoms, 240 k-points, 7 steps): 29 s on 16 vCPUs (Intel Xeon).", "r²SCAN single point with band energies (8 atoms, 270 k-points, bands at 391 k-points): 41 s on 16 vCPUs (Intel Xeon).", "r²SCAN single point with density of states (8 atoms, 120 k-points, 960-point k-mesh for the density of states): 13 s on 16 vCPUs (Intel Xeon).", "r²SCAN+SOC single point with density of states (8 atoms, 120 k-points, 960-point k-mesh for the density of states): 86 s on 16 vCPUs (Intel Xeon).", "Together these used 90 vCPU-minutes."]}}